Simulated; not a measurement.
{"series": "Guests making the same hops into vacancies of amorphous Mo₂C: hop 3, between sites of Mo", "what_changes": "the guest", "about": "These values are gathered from the members' own records, and the series may have further members that aren't given here. A pair of members is compared in the methods that have both. The methods disagree on it if two put it in opposite orders, each by more than any stated margin, and it's otherwise too close to tell if one is within that margin. Signs are counted likewise. A percentage is null where the mean size is within the margin. Agreement between methods doesn't show that they're right.", "quantities": [{"quantity": "the energy of putting the guest on that site, against both elements, in eV", "methods_and_checks": ["Plane-wave PAW DFT, on paths that a learned potential proposed, in cells of 100 to 120 atoms that learned potentials quenched. The other methods are single points on them, and PBEsol's and RPBE's are scaled to their own volumes. This sort of host hasn't been checked. In metallic glasses, changes between guests in the main method's mean activation over the host's own atom missed those in measured activation energies of diffusion by 105% of their size. Sites differ, and one guest's barriers in one host scatter by a median 60% of their mean."], "members": [{"member": "Li", "r²SCAN": -0.1, "PBEsol": 0.05, "RPBE": -0.06}, {"member": "Be", "r²SCAN": -0.19, "PBEsol": -0.18, "RPBE": -0.23}, {"member": "B", "r²SCAN": 0.71, "PBEsol": 0.69, "RPBE": 0.69}, {"member": "Na", "r²SCAN": 1.6, "PBEsol": 1.98, "RPBE": 1.86}, {"member": "Mg", "r²SCAN": 0.2, "PBEsol": 0.34, "RPBE": 0.27}, {"member": "Al", "r²SCAN": -0.54, "PBEsol": -0.49, "RPBE": -0.49}, {"member": "Si", "r²SCAN": -0.14, "PBEsol": -0.38, "RPBE": -0.2}, {"member": "P", "r²SCAN": -0.52, "PBEsol": -0.64, "RPBE": -0.49}, {"member": "K", "r²SCAN": 4.01, "PBEsol": 4.29, "RPBE": 4.43}, {"member": "Ti", "r²SCAN": -1.22, "PBEsol": -1.12, "RPBE": -1.06}, {"member": "V", "r²SCAN": -0.78, "PBEsol": -0.68, "RPBE": -0.69}, {"member": "Cr"}, {"member": "Mn"}, {"member": "Fe"}, {"member": "Ni"}, {"member": "Cu", "r²SCAN": 0.25, "PBEsol": 0.26, "RPBE": 0.25}, {"member": "Zn", "r²SCAN": 0.15, "PBEsol": 0.19, "RPBE": 0.22}, {"member": "Ga", "r²SCAN": -0.02, "PBEsol": -0.06, "RPBE": 0.04}, {"member": "Ge", "r²SCAN": 0.2, "PBEsol": -0.01, "RPBE": 0.11}, {"member": "Y", "r²SCAN": 0.2, "PBEsol": 0.28, "RPBE": 0.36}, {"member": "Zr", "r²SCAN": -0.75, "PBEsol": -0.64, "RPBE": -0.58}, {"member": "Nb", "r²SCAN": -0.45, "PBEsol": -0.36, "RPBE": -0.36}, {"member": "Ru", "r²SCAN": -0.21, "PBEsol": -0.2, "RPBE": -0.2}, {"member": "Rh", "r²SCAN": -0.47, "PBEsol": -0.47, "RPBE": -0.45}, {"member": "Pd", "r²SCAN": -0.06, "PBEsol": -0.14, "RPBE": -0.07}, {"member": "Ag", "r²SCAN": 1.21, "PBEsol": 1.13, "RPBE": 1.21}, {"member": "In", "r²SCAN": 1.04, "PBEsol": 1.07, "RPBE": 1.24}, {"member": "Sn", "r²SCAN": 0.79, "PBEsol": 0.69, "RPBE": 0.78}, {"member": "Sb", "r²SCAN": 0.84, "PBEsol": 0.66, "RPBE": 0.79}, {"member": "La", "r²SCAN": 1.51, "PBEsol": 1.53, "RPBE": 1.58}, {"member": "Ta", "r²SCAN": -0.4, "PBEsol": -0.33, "RPBE": -0.31}, {"member": "W", "r²SCAN": 0.26, "PBEsol": 0.24, "RPBE": 0.24}, {"member": "Re", "r²SCAN": 0.05, "PBEsol": 0.08, "RPBE": 0.08}, {"member": "Ir", "r²SCAN": -0.38, "PBEsol": -0.36, "RPBE": -0.35}, {"member": "Pt", "r²SCAN": -0.41, "PBEsol": -0.41, "RPBE": -0.38}, {"member": "Au", "r²SCAN": 0.73, "PBEsol": 0.64, "RPBE": 0.73}, {"member": "Bi", "r²SCAN": 1.98, "PBEsol": 1.74, "RPBE": 1.91}]}, {"quantity": "the guest's binding to the vacancy, positive where they attract, in eV", "methods_and_checks": ["Plane-wave PAW DFT, on paths that a learned potential proposed, in cells of 100 to 120 atoms that learned potentials quenched. The other methods are single points on them, and PBEsol's and RPBE's are scaled to their own volumes. This sort of host hasn't been checked. In metallic glasses, changes between guests in the main method's mean activation over the host's own atom missed those in measured activation energies of diffusion by 105% of their size. Sites differ, and one guest's barriers in one host scatter by a median 60% of their mean."], "members": [{"member": "Li", "r²SCAN": 0.4, "PBEsol": 0.38, "RPBE": 0.36}, {"member": "Be", "r²SCAN": 0.18, "PBEsol": 0.13, "RPBE": 0.14}, {"member": "B", "note": "Its record lists a doubt.", "r²SCAN": 0.11, "PBEsol": 0.0, "RPBE": 0.05}, {"member": "Na", "note": "The guest's places with and without the vacancy are 2.2 Å apart, so the difference between two sites would count as binding."}, {"member": "Mg", "note": "The pair falls from its start with hardly any barrier, so that is no resting place."}, {"member": "Al", "r²SCAN": 0.27, "PBEsol": 0.31, "RPBE": 0.28}, {"member": "Si", "note": "The guest's places with and without the vacancy are 1.5 Å apart, so the difference between two sites might count as binding."}, {"member": "P", "note": "Its record lists a doubt.", "r²SCAN": 0.4, "PBEsol": 0.33, "RPBE": 0.35}, {"member": "K", "note": "The guest's places with and without the vacancy are 1.6 Å apart, so the difference between two sites might count as binding."}, {"member": "Ti", "r²SCAN": 0.11, "PBEsol": 0.11, "RPBE": 0.1}, {"member": "V", "r²SCAN": -0.05, "PBEsol": -0.05, "RPBE": -0.03}, {"member": "Cr"}, {"member": "Mn"}, {"member": "Fe"}, {"member": "Ni"}, {"member": "Cu", "r²SCAN": 0.32, "PBEsol": 0.29, "RPBE": 0.31}, {"member": "Zn", "note": "The pair falls from its start with hardly any barrier, so that is no resting place."}, {"member": "Ga", "note": "The guest's places with and without the vacancy are 1.7 Å apart, so the difference between two sites might count as binding."}, {"member": "Ge", "note": "The guest's places with and without the vacancy are 1.5 Å apart, so the difference between two sites might count as binding."}, {"member": "Y", "note": "The guest's places with and without the vacancy are 2.4 Å apart, so the difference between two sites would count as binding."}, {"member": "Zr", "note": "The guest's places with and without the vacancy are 1.5 Å apart, so the difference between two sites might count as binding."}, {"member": "Nb", "r²SCAN": 0.14, "PBEsol": 0.13, "RPBE": 0.11}, {"member": "Ru", "r²SCAN": 0.17, "PBEsol": 0.12, "RPBE": 0.15}, {"member": "Rh", "r²SCAN": 0.31, "PBEsol": 0.27, "RPBE": 0.29}, {"member": "Pd", "r²SCAN": 0.49, "PBEsol": 0.44, "RPBE": 0.45}, {"member": "Ag", "r²SCAN": 0.7, "PBEsol": 0.67, "RPBE": 0.67}, {"member": "In", "note": "The guest's places with and without the vacancy are 1.8 Å apart, so the difference between two sites might count as binding."}, {"member": "Sn", "note": "The guest's places with and without the vacancy are 1.7 Å apart, so the difference between two sites might count as binding."}, {"member": "Sb", "note": "Its record lists a doubt.", "r²SCAN": 0.89, "PBEsol": 0.9, "RPBE": 0.83}, {"member": "La", "note": "The guest's places with and without the vacancy are 1.4 Å apart, so the difference between two sites might count as binding."}, {"member": "Ta", "r²SCAN": 0.07, "PBEsol": 0.06, "RPBE": 0.04}, {"member": "W", "r²SCAN": -0.09, "PBEsol": -0.07, "RPBE": -0.08}, {"member": "Re", "r²SCAN": -0.04, "PBEsol": -0.05, "RPBE": -0.05}, {"member": "Ir", "r²SCAN": 0.25, "PBEsol": 0.21, "RPBE": 0.22}, {"member": "Pt", "r²SCAN": 0.47, "PBEsol": 0.42, "RPBE": 0.42}, {"member": "Au", "r²SCAN": 0.75, "PBEsol": 0.69, "RPBE": 0.7}, {"member": "Bi", "note": "The guest's places with and without the vacancy are 1.5 Å apart, so the difference between two sites might count as binding."}]}, {"quantity": "the hop's barrier, in eV", "methods_and_checks": ["Plane-wave PAW DFT, on paths that a learned potential proposed, in cells of 100 to 120 atoms that learned potentials quenched. The other methods are single points on them, and PBEsol's and RPBE's are scaled to their own volumes. This sort of host hasn't been checked. In metallic glasses, changes between guests in the main method's mean activation over the host's own atom missed those in measured activation energies of diffusion by 105% of their size. Sites differ, and one guest's barriers in one host scatter by a median 60% of their mean."], "members": [{"member": "Li", "r²SCAN": 0.11, "PBEsol": 0.11, "RPBE": 0.11}, {"member": "Be", "r²SCAN": 0.6, "PBEsol": 0.57, "RPBE": 0.57}, {"member": "B", "note": "Its record lists a doubt.", "r²SCAN": 0.93, "PBEsol": 0.86, "RPBE": 0.9}, {"member": "Na", "note": "From both sites the guest relaxed to within 1 Å of one place, so it makes no hop between them."}, {"member": "Mg", "note": "The guest hardly rests at its start, as its path rises by under 0.05 eV, on the band or in the single points."}, {"member": "Al", "r²SCAN": 0.22, "PBEsol": 0.09, "RPBE": 0.15}, {"member": "Si", "note": "Its record lists a doubt.", "r²SCAN": 0.24, "PBEsol": 0.25, "RPBE": 0.25}, {"member": "P", "note": "Its record lists a doubt.", "r²SCAN": 0.42, "PBEsol": 0.37, "RPBE": 0.37}, {"member": "K", "note": "From both sites the guest relaxed to within 1 Å of one place, so it makes no hop between them."}, {"member": "Ti", "r²SCAN": 0.35, "PBEsol": 0.21, "RPBE": 0.29}, {"member": "V", "r²SCAN": 0.8, "PBEsol": 0.74, "RPBE": 0.8}, {"member": "Cr"}, {"member": "Mn"}, {"member": "Fe"}, {"member": "Ni"}, {"member": "Cu", "r²SCAN": 0.47, "PBEsol": 0.42, "RPBE": 0.38}, {"member": "Zn", "note": "The guest hardly rests at its start, as its path rises by under 0.05 eV, on the band or in the single points."}, {"member": "Ga", "note": "From both sites the guest relaxed to within 1 Å of one place, so it makes no hop between them."}, {"member": "Ge", "note": "From both sites the guest relaxed to within 1 Å of one place, so it makes no hop between them."}, {"member": "Y", "note": "From both sites the guest relaxed to within 1 Å of one place, so it makes no hop between them."}, {"member": "Zr", "note": "The guest hardly rests at its start, as its path rises by under 0.05 eV, on the band or in the single points."}, {"member": "Nb", "r²SCAN": 0.3, "PBEsol": 0.12, "RPBE": 0.26}, {"member": "Mo", "r²SCAN": 0.85, "PBEsol": 0.68, "RPBE": 0.78}, {"member": "Ru", "r²SCAN": 1.17, "PBEsol": 1.06, "RPBE": 1.07}, {"member": "Rh", "r²SCAN": 0.97, "PBEsol": 0.9, "RPBE": 0.87}, {"member": "Pd", "r²SCAN": 0.53, "PBEsol": 0.5, "RPBE": 0.47}, {"member": "Ag", "r²SCAN": 0.11, "PBEsol": 0.06, "RPBE": 0.06}, {"member": "In", "note": "From both sites the guest relaxed to within 1 Å of one place, so it makes no hop between them."}, {"member": "Sn", "note": "From both sites the guest relaxed to within 1 Å of one place, so it makes no hop between them."}, {"member": "Sb", "note": "Its record lists a doubt.", "r²SCAN": 0.21, "PBEsol": 0.13, "RPBE": 0.18}, {"member": "La", "note": "From both sites the guest relaxed to within 1 Å of one place, so it makes no hop between them."}, {"member": "Ta", "r²SCAN": 0.44, "PBEsol": 0.2, "RPBE": 0.35}, {"member": "W", "r²SCAN": 0.99, "PBEsol": 0.78, "RPBE": 0.91}, {"member": "Re", "r²SCAN": 1.33, "PBEsol": 1.16, "RPBE": 1.2}, {"member": "Ir", "r²SCAN": 1.17, "PBEsol": 1.06, "RPBE": 1.03}, {"member": "Pt", "r²SCAN": 0.68, "PBEsol": 0.59, "RPBE": 0.57}, {"member": "Au", "r²SCAN": 0.2, "PBEsol": 0.12, "RPBE": 0.13}, {"member": "Bi", "note": "From both sites the guest relaxed to within 1 Å of one place, so it makes no hop between them."}]}, {"quantity": "the energy of forming the vacancy beside the guest and making the hop, over that for the host's own atom, in eV", "methods_and_checks": ["Plane-wave PAW DFT, on paths that a learned potential proposed, in cells of 100 to 120 atoms that learned potentials quenched. The other methods are single points on them, and PBEsol's and RPBE's are scaled to their own volumes. This sort of host hasn't been checked. In metallic glasses, changes between guests in the main method's mean activation over the host's own atom missed those in measured activation energies of diffusion by 105% of their size. Sites differ, and one guest's barriers in one host scatter by a median 60% of their mean."], "members": [{"member": "Li", "r²SCAN": -1.14, "PBEsol": -0.95, "RPBE": -1.02}, {"member": "Be", "r²SCAN": -0.43, "PBEsol": -0.24, "RPBE": -0.35}, {"member": "B", "note": "Its record lists a doubt.", "r²SCAN": -0.03, "PBEsol": 0.17, "RPBE": 0.07}, {"member": "Na", "note": "From both sites the guest relaxed to within 1 Å of one place, so it makes no hop between them."}, {"member": "Mg", "note": "The guest hardly rests at its start, as its path rises by under 0.05 eV, on the band or in the single points."}, {"member": "Al", "r²SCAN": -0.9, "PBEsol": -0.91, "RPBE": -0.91}, {"member": "Si", "note": "The guest's places with and without the vacancy are 1.5 Å apart, so the difference between two sites might count as binding."}, {"member": "P", "note": "Its record lists a doubt.", "r²SCAN": -0.83, "PBEsol": -0.64, "RPBE": -0.76}, {"member": "K", "note": "From both sites the guest relaxed to within 1 Å of one place, so it makes no hop between them."}, {"member": "Ti", "r²SCAN": -0.61, "PBEsol": -0.58, "RPBE": -0.59}, {"member": "V", "r²SCAN": 0.0, "PBEsol": 0.1, "RPBE": 0.04}, {"member": "Cr"}, {"member": "Mn"}, {"member": "Fe"}, {"member": "Ni"}, {"member": "Cu", "r²SCAN": -0.7, "PBEsol": -0.55, "RPBE": -0.71}, {"member": "Zn", "note": "The guest hardly rests at its start, as its path rises by under 0.05 eV, on the band or in the single points."}, {"member": "Ga", "note": "From both sites the guest relaxed to within 1 Å of one place, so it makes no hop between them."}, {"member": "Ge", "note": "From both sites the guest relaxed to within 1 Å of one place, so it makes no hop between them."}, {"member": "Y", "note": "From both sites the guest relaxed to within 1 Å of one place, so it makes no hop between them."}, {"member": "Zr", "note": "The guest hardly rests at its start, as its path rises by under 0.05 eV, on the band or in the single points."}, {"member": "Nb", "r²SCAN": -0.69, "PBEsol": -0.69, "RPBE": -0.63}, {"member": "Ru", "r²SCAN": 0.15, "PBEsol": 0.25, "RPBE": 0.14}, {"member": "Rh", "r²SCAN": -0.19, "PBEsol": -0.05, "RPBE": -0.2}, {"member": "Pd", "r²SCAN": -0.81, "PBEsol": -0.63, "RPBE": -0.76}, {"member": "Ag", "r²SCAN": -1.44, "PBEsol": -1.3, "RPBE": -1.4}, {"member": "In", "note": "From both sites the guest relaxed to within 1 Å of one place, so it makes no hop between them."}, {"member": "Sn", "note": "From both sites the guest relaxed to within 1 Å of one place, so it makes no hop between them."}, {"member": "Sb", "note": "Its record lists a doubt.", "r²SCAN": -1.53, "PBEsol": -1.46, "RPBE": -1.43}, {"member": "La", "note": "From both sites the guest relaxed to within 1 Å of one place, so it makes no hop between them."}, {"member": "Ta", "r²SCAN": -0.49, "PBEsol": -0.54, "RPBE": -0.47}, {"member": "W", "r²SCAN": 0.24, "PBEsol": 0.16, "RPBE": 0.21}, {"member": "Re", "r²SCAN": 0.52, "PBEsol": 0.53, "RPBE": 0.46}, {"member": "Ir", "r²SCAN": 0.07, "PBEsol": 0.16, "RPBE": 0.02}, {"member": "Pt", "r²SCAN": -0.64, "PBEsol": -0.51, "RPBE": -0.63}, {"member": "Au", "r²SCAN": -1.4, "PBEsol": -1.25, "RPBE": -1.35}, {"member": "Bi", "note": "From both sites the guest relaxed to within 1 Å of one place, so it makes no hop between them."}]}]}